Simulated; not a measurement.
{"formula": "Ba(AsF6)(BF4)", "space_group": "Pnma", "property": "surface energy and band edges", "of": {"face": "(1 0 1)", "termination": "F, with 2 F at 0.75 Å beneath it as cut"}, "method": {"name": "r²SCAN on a slab", "program": "dft"}, "notes": ["The cut isn't flat, but goes round some atoms.", "The cut breaks 7.9 Ba–F (2.61 to 2.78 Å) bonds per nm², for the two new faces together.", "The slab is bare and stoichiometric. A learned potential (PET-OMat) chose its cut and starting positions, from which r²SCAN relaxed it, with its middle held.", "The remaining notes are on the crystal's structure and ground state.", "The gap of a halide in r²SCAN is typically 25 to 35% too narrow, by our tests."], "caution": "Some of these results are doubtful; see the notes after them.", "values": {"surface_energy_J_per_m2": null, "ionisation_energy_eV": null, "electron_affinity_eV": null}, "structure": {"cell": {"a": 10.519, "b": 6.346, "c": 11.949}, "sites": [["Ba", "4c", 0.2372, 0.25, 0.1105], ["B", "4c", 0.3602, 0.25, 0.4281], ["As", "4c", 0.4818, 0.25, 0.8009], ["F", "4c", 0.0773, 0.25, 0.815], ["F", "4c", 0.3245, 0.25, 0.3153], ["F", "4c", 0.3864, 0.25, 0.9202], ["F", "4c", 0.4927, 0.25, 0.4353], ["F", "8d", 0.0757, 0.0552, 0.6368], ["F", "8d", 0.115, 0.5555, 0.2427], ["F", "8d", 0.1888, 0.571, 0.9807]], "relaxed_in": "r²SCAN", "starting_structure": "a calculated one from the Materials Project", "slab": {"atoms": 156, "thickness_A": 23.7, "surface_cell": {"a": 6.35, "b": 15.92, "gamma": 90.0}}}, "ground_state": {"method": "r²SCAN", "program": "dft", "energy_above_hull_meV_per_atom": 0, "magnetic_order": "none"}, "notes_on_the_results": {"notes": ["More than 3.5 Å below the face, neighbouring atoms move 0.6 Å against each other as the slab relaxes, so it may no longer be a piece of this crystal. So its figures are unreliable, and none is given as a value."], "on_the_method": {"known_error": "None applies, since it gives no value."}}, "run_times": {"this_property": ["The learned potential PET-OMat, first guess at the structure, which DFT may not use (52 atoms): 12 s on 4 vCPUs (Intel Xeon).", "The learned potential PET-OMat, screening and relaxations of candidate slabs, 4 runs: from 5.7 min (at most 128 atoms, 1 face) to 16 min (at most 200 atoms, 5 faces) on 16 vCPUs, summing to 42 min.", "r²SCAN relaxation in a fixed cell (52 atoms, 6 k-points, cell with vacuum, 12 steps): 37 s on 16 vCPUs (AMD EPYC).", "r²SCAN single point, 3 runs (52 atoms): from 34 s (24 k-points) to 74 s (8 k-points, cell with vacuum) on 4 vCPUs, summing to 2.6 min.", "r²SCAN relaxation in a fixed cell, 5 runs (6 k-points, cell with vacuum): from 59 s (104 atoms, 8 steps) to 2.5 min (156 atoms, 8 steps) on 16 vCPUs (AMD EPYC), summing to 7.0 min.", "r²SCAN single point, 7 runs: from 12 s (52 atoms, 24 k-points) to 2.2 min (156 atoms, 8 k-points, cell with vacuum) on 16 vCPUs (AMD EPYC), summing to 5.6 min.", "r²SCAN single point (52 atoms, 4 k-points, cell with vacuum): 37 s on 4 vCPUs (AMD EPYC).", "r²SCAN single point with band energies, 3 runs (8 k-points, bands at 14 k-points, cell with vacuum): from 56 s (104 atoms) to 3.7 min (156 atoms) on 16 vCPUs (AMD EPYC), summing to 6.6 min.", "r²SCAN single point with band energies, 2 runs (52 atoms, bands at 1 k-point): 26 s (8 k-points) and 34 s (12 k-points) on 4 vCPUs (AMD EPYC).", "HSE06 single point (52 atoms, 12 k-points): 21 s on 32 vCPUs (AMD EPYC).", "HSE06 single point, 2 runs (52 atoms, 4 k-points, cell with vacuum): 61 to 64 s each on 16 vCPUs (AMD EPYC).", "Together these used 17 vCPU-hours.", "These runs were for 3 cuts of its faces together."]}}